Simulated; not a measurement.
{"formula": "In2TeS5", "space_group": "P1", "property": "dielectric response", "method": {"name": "r²SCAN perturbation theory for the field, and r²SCAN+rVV10 finite displacements for the vibrations, at 0 K", "program": "dft", "known_error": "In our tests against measurements, in r²SCAN, electronic permittivities of main-group and closed-shell compounds were typically 4% too high (65 crystals), and static ones under 20 were 4% off (85, mostly measured at room temperature)."}, "notes": ["The indices and the reflectance, at normal incidence, hold well below the gap and above the vibrations, and the polarisability is by Clausius and Mossotti's relation. A single permittivity is a mean over directions, and the single index and the reflectance follow from the mean electronic permittivity. The principal indices are listed lowest first, and the birefringence is their spread.", "Tensors have x along a and y in the plane of a and b, and a Born tensor is that of the atom at its site's listed position, with a row for each direction of the field. An element's sites are numbered in the structure's order.", "The listed frequencies are harmonic, at Γ and transverse, with each degenerate set given once. Stability away from Γ wasn't calculated.", "The static permittivity is for a cell that keeps its shape, so it leaves out any part from a piezoelectric strain.", "The values leave out spin–orbit coupling.", "The remaining notes are on the crystal's structure and ground state.", "The gap in r²SCAN+rVV10 is typically 20 to 30% too narrow, by our tests."], "structure": {"cell": {"a": 6.708, "b": 6.809, "c": 6.78, "alpha": 112.81, "beta": 98.18, "gamma": 120.93}, "sites": [["In", "1a", 0, 0, 0], ["In", "1a", 0.2799, 0.6276, 0.8817], ["Te", "1a", 0.0025, 0.5732, 0.2922], ["S", "1a", 0.2342, 0.4301, 0.4095], ["S", "1a", 0.239, 0.9212, 0.7754], ["S", "1a", 0.3258, 0.9517, 0.2963], ["S", "1a", 0.6328, 0.6148, 0.9713], ["S", "1a", 0.8805, 0.2384, 0.8499]], "relaxed_in": "r²SCAN+rVV10", "starting_structure": "a calculated one from the Alexandria database"}, "values": {"static_permittivity": 16.7, "electronic_permittivity": 6.27, "ionic_permittivity": 10.4, "refractive_index": 2.5, "principal_refractive_indices": [2.205, 2.566, 2.714], "birefringence": 0.509, "reflectance_below_the_gap": 0.184, "electronic_polarisability_Å3_per_formula_unit": 33.6, "static_permittivity_tensor": [[11.7, -2.8, -7.0], [-2.8, 10.9, -1.9], [-7.0, -1.9, 27.5]], "electronic_permittivity_tensor": [[5.77, -0.75, -0.43], [-0.75, 6.02, -0.68], [-0.43, -0.68, 7.02]], "born_charges_e": [{"site": "In1", "mean": 3.16, "tensor": [[3.34, -0.15, -0.65], [-1.05, 3.63, 0.1], [-1.14, 0.47, 2.5]]}, {"site": "In2", "mean": 3.07, "tensor": [[3.34, -0.13, -0.26], [0.56, 2.69, -0.81], [-0.45, -1.45, 3.19]]}, {"site": "Te", "mean": 3.62, "tensor": [[2.27, -0.93, -0.54], [-0.8, 2.9, -0.94], [-0.09, -0.65, 5.69]]}, {"site": "S1", "mean": -1.73, "tensor": [[-1.4, 0.46, 0.13], [1.06, -1.45, 0.08], [-0.05, 0.23, -2.35]]}, {"site": "S2", "mean": -2.27, "tensor": [[-1.86, 0.3, 0.98], [0.47, -1.31, 0.57], [0.81, 0.12, -3.66]]}, {"site": "S3", "mean": -1.71, "tensor": [[-1.35, 0.35, 0.31], [-0.23, -2.35, 0.47], [0.39, 0.88, -1.41]]}, {"site": "S4", "mean": -2.03, "tensor": [[-2.99, -0.06, -0.57], [-0.06, -1.82, 0.29], [-0.66, 0.19, -1.29]]}, {"site": "S5", "mean": -2.11, "tensor": [[-1.35, 0.17, 0.59], [0.05, -2.3, 0.24], [1.2, 0.21, -2.66]]}], "infrared_active_frequencies_cm-1": [42, 53, 71, 87, 98, 111, 121, 124, 170, 188, 202, 211, 243, 275, 280, 288, 313, 326, 334, 356, 374], "permittivity_that_each_adds": [2.95, 0.84, 0.04, 0.44, 1.14, 0.64, 0.59, 0.05, 1.11, 0.7, 0.17, 0.17, 0.43, 0.06, 0.44, 0.24, 0.07, 0.09, 0.04, 0.19, 0.02], "other_optical_frequencies_cm-1": [], "highest_polar_longitudinal_frequency_cm-1": 380}, "ground_state": {"method": "r²SCAN+rVV10", "program": "dft", "energy_above_hull_meV_per_atom": 114, "magnetic_order": "none"}, "notes_on_the_results": {"notes": ["Of the 10.4 that the ions add to the mean permittivity, 2.95 comes from the vibration at 42 cm⁻¹ (kinetic energy 59% In and 38% S), 1.14 from that at 98 cm⁻¹ (64% S and 26% In) and 1.11 from that at 170 cm⁻¹ (87% S). The polar vibrations' mean frequency, weighted by what each adds and taken over inverse squares, is 67 cm⁻¹.", "The lowest optical vibration's kinetic energy is 59% In and 38% S, and the highest one's 85% S and 13% Te."]}, "run_times": {"this_property": ["r²SCAN+rVV10 finite-difference Γ-point phonons with their ground state (8 atoms, 80 k-points): 3.5 min on 16 vCPUs (AMD EPYC).", "r²SCAN DFPT permittivity and Born charges with their ground state (8 atoms, 80 k-points, further k-points of its own for the field's response): 38 s on 16 vCPUs (AMD EPYC).", "Together these used 66 vCPU-minutes."]}}